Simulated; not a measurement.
{"formula": "Rb2Cd2O3", "space_group": "P2_1/c", "property": "relaxed structure and formation energy", "method": {"name": "r²SCAN", "program": "dft", "known_error": "On oxides and halides in our tests, it missed measured formation enthalpies by 0.07 eV per atom and volumes by 1% on average. Its competing phases and elements may have used any of our builds. Put on one zero, their energies agreed within 0.13 meV per atom in nine of ten, but about one magnetic run in fifty ended in another state."}, "notes": ["A learned potential took the relaxation's first steps, and DFT finished it. No distortion of lower symmetry was looked for, except any that an order of spins or orbitals brings, so the crystal may be unstable against one.", "The hull is built from a list of measured and predicted phases of these elements, in the same method. Most of those were relaxed by a learned potential and then loosely by DFT, which in a few left the potential's cell as it was.", "A label such as O1 counts that element's sites, in the structure's order.", "The formation energy is relative to bcc Rb, hcp Cd and O₂ molecules.", "Our list of phases has no other structure of this formula, so none was compared.", "The relaxed crystal is itself among the listed phases, one from the Materials Project.", "The gap of an oxide of Zn, Cd, In or tetravalent Sn in r²SCAN is often half the real one."], "structure": {"cell": {"a": 6.469, "b": 6.806, "c": 6.854, "beta": 115.72}, "sites": [["Rb", "4e", 0.1828, 0.1434, 0.4255], ["Cd", "4e", 0.3325, 0.6208, 0.5715], ["O", "2a", 0, 0, 0], ["O", "4e", 0.404, 0.6223, 0.2818]], "relaxed_in": "r²SCAN", "before_relaxation": {"source": "a calculated one from the Materials Project", "space_group": "P2_1/c", "cell": {"a": 6.492, "b": 6.822, "c": 6.884, "beta": 116}, "sites": [["Rb", "4e", 0.1809, 0.1436, 0.425], ["Cd", "4e", 0.3332, 0.6206, 0.5723], ["O", "2a", 0, 0, 0], ["O", "4e", 0.4022, 0.6218, 0.2814]]}}, "values": {"formation_energy_eV_per_atom": -1.257, "energy_above_hull_meV_per_atom": 0, "cohesive_energy_eV_per_atom": 2.99, "band_gap_eV": 1.09, "gap_is_direct": true, "least_direct_gap_eV": 1.09, "density_g_per_cm3": 5.42, "volume_Å3_per_atom": 19.42, "magnetic_order": "none", "dimensions_of_bonding": 3, "is_polar": false, "nearest_neighbours_Å": {"Cd–O": 2.15, "Rb–O": 2.8}, "neighbours": {"Rb": "6 O (4 at 2.80 to 3.01 and 2 at 3.43 to 3.53 Å), 5 Cd at 3.41 to 3.59 Å and 1 Rb at 3.54 Å [1 more O at 3.86 Å]", "Cd": "4 O at 2.15 to 2.27 Å [CdO₄, with angles of 90 to 121°]", "O1": "2 Cd at 2.15 Å (180° apart) and 4 Rb (2 at 2.80 and 2 at 2.84 Å)", "O2": "3 Cd (1 at 2.18, 1 at 2.23 and 1 at 2.27 Å) and 4 Rb (2 at 2.87 to 3.01 and 2 at 3.43 to 3.53 Å)"}, "shortest_distances_of_other_pairs_Å": {"Cd–Cd": 3.19}, "lowest_mixture_of_other_formulas": [{"formula": "Rb2Cd3O4", "space_group": "C2/c", "share_of_atoms": 0.643, "formation_energy_eV_per_atom": -1.252, "structure_is_by_analogy": true}, {"formula": "Rb2CdO2", "space_group": "Pbcn", "share_of_atoms": 0.357, "formation_energy_eV_per_atom": -1.246, "structure_is_from": "the Materials Project"}], "energy_above_that_mixture_meV_per_atom": -7}, "notes_on_the_results": {"notes": ["Through its 4 O, Cd shares an edge with 1 Cd, and corners with 5 Cd (Cd–O–Cd 122 to 180°). That count leaves out Rb.", "No moments survive from a start with parallel spins.", "The band gap is direct, at Γ."]}, "run_times": {"relaxation_and_ground_state": ["The learned potential PET-MAD, first guess at the structure, which DFT may not use (14 atoms): 11 s on 4 vCPUs (AMD EPYC).", "r²SCAN single point, 2 runs (14 atoms): 21 s (32 k-points, spin-polarised) and 24 s (144 k-points) on 4 vCPUs (Intel Xeon 6975P-C).", "r²SCAN relaxation (14 atoms, 32 k-points, 6 steps): 36 s on 4 vCPUs (Intel Xeon Platinum 8488C).", "r²SCAN single point with band energies, 4 runs (14 atoms, 32 k-points): from 10 s (bands at 22 k-points) to 47 s (bands at 11 k-points) on 4 vCPUs, summing to 1.9 min.", "Together these used 14 vCPU-minutes."]}}